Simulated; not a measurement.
{"formula": "MgAu5Ge", "space_group": "P4/mmm", "property": "relaxed structure and formation energy", "method": {"name": "r²SCAN", "program": "dft", "known_error": "On alloys and other crystals with few anions or none in our tests, it missed measured formation enthalpies by 0.05 eV per atom and volumes by 1.5% on average. Its competing phases and elements may have used any of our builds. Put on one zero, their energies agreed within 0.13 meV per atom in nine of ten, but about one magnetic run in fifty ended in another state."}, "notes": ["The values with spin–orbit coupling rest on a further run, with no atom moved. All the others leave it out.", "The hull is built from a list of measured and predicted phases of these elements, in the same method. Most of those were relaxed by a learned potential and then loosely by DFT, which in a few left the potential's cell as it was.", "In our tests the cohesive energies of 22 transition metals missed by 0.4 eV per atom on average, and a compound carries its elements' errors in proportion.", "The states at the Fermi level are averaged over about 0.1 eV.", "A label such as Au1 counts that element's sites, in the structure's order.", "The formation energy is relative to hcp Mg, fcc Au and diamond Ge.", "Our list of phases has no other structure of this formula, so none was compared."], "values": {"formation_energy_eV_per_atom": -0.138, "energy_above_hull_meV_per_atom": 101, "cohesive_energy_eV_per_atom": 3.38, "band_gap_eV": 0.0, "states_at_fermi_level_per_eV_per_atom": 0.34, "unenhanced_sommerfeld_coefficient_mJ_per_K2_per_mol_of_atoms": 0.79, "density_g_per_cm3": 14.03, "volume_Å3_per_atom": 18.29, "magnetic_order": "none", "formation_energy_with_spin_orbit_eV_per_atom": -0.141, "band_gap_with_spin_orbit_eV": 0.0, "states_at_fermi_level_with_spin_orbit_per_eV_per_atom": 0.35, "dimensions_of_bonding": 3, "is_polar": false, "nearest_neighbours_Å": {"Au–Ge": 2.65, "Au–Au": 2.9, "Mg–Au": 2.9}, "neighbours": {"Mg": "12 Au (8 at 2.90 and 4 at 2.99 Å) [cuboctahedron]", "Au1": "8 Au at 2.90 Å and 4 Mg at 2.99 Å [cuboctahedron]", "Au2": "2 Ge at 2.65 Å, 2 Mg at 2.90 Å and 7 Au (2 at 2.90, 4 at 2.99 and 1 at 3.20 Å)", "Ge": "8 Au at 2.65 Å [cube]"}, "shortest_distances_of_other_pairs_Å": {"Mg–Ge": 3.59}, "lowest_mixture_of_other_formulas": [{"formula": "Mg2Au9", "space_group": "C2/m", "share_of_atoms": 0.714, "formation_energy_eV_per_atom": -0.304, "structure_is_by_analogy": true}, {"formula": "MgAu10", "space_group": "C2/m", "share_of_atoms": 0.143, "formation_energy_eV_per_atom": -0.155, "structure_is_by_analogy": true}, {"formula": "Ge", "share_of_atoms": 0.143}], "energy_above_that_mixture_meV_per_atom": 101}, "structure": {"cell": {"a": 4.224, "c": 7.177}, "sites": [["Mg", "1a", 0, 0, 0], ["Au", "1c", 0.5, 0.5, 0], ["Au", "4i", 0, 0.5, 0.2768], ["Ge", "1b", 0, 0, 0.5]], "relaxed_in": "r²SCAN", "before_relaxation": {"source": "a calculated one from the Alexandria database", "space_group": "P4/mmm", "cell": {"a": 4.367, "c": 6.956}, "sites": [["Mg", "1a", 0, 0, 0], ["Au", "1c", 0.5, 0.5, 0], ["Au", "4i", 0, 0.5, 0.2765], ["Ge", "1b", 0, 0, 0.5]]}}, "notes_on_the_results": {"notes": ["DFT reaches this structure both by itself and after a learned potential has taken the relaxation's first steps. No distortion of lower symmetry was looked for, except any that an order of spins or orbitals brings, so the crystal may be unstable against one.", "No lower state came from starting with parallel spins."]}, "run_times": {"relaxation_and_ground_state": ["The learned potential PET-MAD, first guess at the structure, which DFT may not use (7 atoms): 14 s on 4 vCPUs (AMD EPYC).", "r²SCAN single point, 6 runs (7 atoms): from 10 s (294 k-points, light settings) to 21 s (64 k-points, spin-polarised) on 4 vCPUs (Intel Xeon), summing to 98 s.", "r²SCAN relaxation, 4 runs (7 atoms): from 14 s (294 k-points, 2 steps) to 40 s (294 k-points, 11 steps) on 4 vCPUs (Intel Xeon), summing to 1.8 min.", "r²SCAN single point with band energies (7 atoms, 384 k-points, bands at 160 k-points): 40 s on 4 vCPUs (Intel Xeon).", "r²SCAN single point with density of states (7 atoms, 144 k-points, 1,152-point k-mesh for the density of states): 19 s on 4 vCPUs (Intel Xeon).", "r²SCAN+SOC single point with density of states (7 atoms, 144 k-points, 1,152-point k-mesh for the density of states): 21 s on 16 vCPUs (Intel Xeon).", "Together these used 24 vCPU-minutes."]}}